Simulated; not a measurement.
{"material": "amorphous SiO₂/largely crystalline HfO₂ with an oxide layer of 75% Ti and 25% Yb", "family": "dipole layers between amorphous silica and largely crystalline hafnia", "design": {"dopant": "Ti", "codopant": "Yb", "share": 25}, "added_cations_1e14_per_cm2": {"Ti": 5.44, "Yb": 1.81}, "method": "Learned potentials made this structure. NEP89 quenched the two films, and PET-MAD relaxed them, and then, with every mass set to 25 u, melted the middle of the stack at 5000 K, held it at 3200 K for 4.5 ps, cooled it to 1400 K in 9 ps and then to 100 K, and relaxed it. r²SCAN in VASP at 420 eV (PAW, Γ point, dipole correction) then relaxed it for up to 12 steps, towards 0.12 eV/Å. Atoms tagged 0 stayed where the potentials put them, and those tagged 2 moved as one body. A threshold shift is the vacuum step of a blank, which is the same stack with a layer of HfO₂, less this stack's. The learned potential is poor for open 4f shells, so it melted Lu in place of Yb, and only the DFT relaxation tells the two apart. There Yb is trivalent, with its 4f electrons held in the core, so their levels are left out of the gap. Our DFT code has no PAW file of Eu, Gd or Yb with 4f in the core, so VASP calculated these cells. The undoped ones are our DFT code's.", "check_against_measurements": "This method missed its check: for six elements, differences between mean shifts were 0.32 V off, where 0.25 was allowed and predicting no change gives 0.44. That supports a large change's direction, and not its size. The other quantities are unchecked. Measured with Ti alone, in other stacks: about +0.25 V for 1 nm of its oxide (Maeng et al., Applied Physics Letters 96, 082905, 2010). No measured shift was compared for Yb.", "limits": "There is no silicon channel, gate metal or fixed charge, and the layer was put at the interface by hand. The potentials have no explicit long-range electrostatics. PET-MAD's energies favour large dipoles more than r²SCAN's do, so it probably exaggerates differences between layers. The slab's free faces can set its gap. The melt's height is fixed by an assumed volume for each oxide, which the added thickness mostly repeats.", "note": "This is one small glass. Its step scatters from glass to glass by 0.6 to 1.2 V, depending on the layer, so only the mean of many is a prediction. A state's shares are of its weight inside VASP's PAW spheres, and another division would give other shares.", "zero_of_the_shifts": "The blank only adds HfO₂ to HfO₂, which should shift nothing, yet its vacuum step lies 0.26 ± 0.05 V from that of the stack with no layer, for an unknown cause. So the zero of these shifts is unsure by about that much, and those from the blank were mostly more negative than the measured ones. This layer's mean shift is negative from the blank and positive from the stack with no layer, so the calculation doesn't show which way it moves a threshold.", "threshold_shift_of_all_cells_V": {"mean": -0.087, "standard_error": 0.07, "cells": 126, "mean_from_the_stack_with_no_layer": 0.182}, "r2SCAN": {"vacuum_step_hafnia_less_silica_eV": -2.287, "slab_gap_eV": 3.951, "highest_filled_state_shares": {"O": 0.9, "Si": 0.0, "Hf": 0.02, "Ti": 0.02, "Yb": 0.05}, "lowest_empty_state_shares": {"O": 0.08, "Si": 0.0, "Hf": 0.03, "Ti": 0.88, "Yb": 0.0}, "threshold_shift_V": 1.26, "largest_force_left_eV_per_angstrom": 0.338, "dopants": {"Ti": {"effective_coordination_number": 4.09, "oxygen_bond_angstrom": 1.841, "share_of_its_oxygens_on_Si": 0.45, "share_of_its_oxygens_on_Hf": 0.35}, "Yb": {"effective_coordination_number": 5.41, "oxygen_bond_angstrom": 2.198, "share_of_its_oxygens_on_Si": 0.09, "share_of_its_oxygens_on_Hf": 0.91}}, "Si_O_Si_bridges": 41, "oxygens_on_one_Si": 14, "O_O_bonds": 0}, "structure_from_the_learned_potentials": {"cell_angstrom": [10.5, 10.5, 29.0], "elements": "O Si O Si O O O O O O Si O Si O O O O Si O Si O O O Si O O Si O O O O Si Si Si O O Si O Si O O O O O O O Si Si Si O Si O Si Si O Si O O O O Si O Si Si O O O O O O Si O O Hf O O O O O O O Hf O O Hf O O Hf Hf Hf Hf O O O O O Hf O O O O O Hf O Hf Hf Hf O Hf O Hf Hf O O O Hf O Hf Hf O O O O Hf O O O O O O Hf O O Hf O O Hf O O Hf Hf O O O Ti Ti O O O O O O O O Yb Ti O O O Ti O O O O Ti Ti Yb", "tags": "10001100010110110101101110011001111100011100111000100111100001000000010011211212221112221112221121211221212112211211211221221222211222112112221111111111111111111111111", "positions_angstrom": [[1.192, 2.928, 10.49], [8.499, 0.38, 6.495], [6.005, 5.307, 8.087], [9.253, 5.872, 7.03], [6.834, 1.754, 12.0], [7.078, 3.295, 9.74], [2.183, 1.842, 8.276], [8.112, 10.235, 7.938], [0.698, 2.908, 6.355], [6.487, 8.839, 9.125], [9.8, 2.844, 7.202], [7.687, 7.163, 10.664], [0.972, 1.768, 9.395], [5.594, 0.103, 7.469], [3.077, 3.459, 12.175], [8.654, 0.913, 10.453], [1.512, 9.627, 7.944], [6.469, 8.196, 10.586], [10.091, 1.973, 8.539], [9.128, 7.263, 9.908], [4.627, 4.161, 10.099], [7.318, 10.379, 5.483], [6.038, 0.723, 9.898], [4.136, 4.548, 11.625], [6.568, 9.405, 11.698], [7.854, 5.862, 6.198], [1.434, 7.113, 6.181], [1.091, 2.03, 13.074], [2.784, 8.171, 9.905], [1.994, 0.681, 5.915], [9.397, 4.352, 7.569], [9.741, 7.344, 16.201], [9.811, 10.275, 10.77], [1.487, 3.232, 12.06], [8.213, 7.703, 16.589], [5.169, 7.282, 10.684], [5.011, 2.874, 6.28], [5.503, 6.865, 5.98], [4.252, 7.87, 5.988], [9.611, 8.823, 10.039], [9.857, 9.982, 12.363], [0.724, 0.397, 10.227], [9.069, 6.907, 8.293], [4.816, 9.271, 5.272], [9.891, 6.15, 10.809], [3.225, 5.899, 11.431], [7.845, 2.325, 10.83], [2.5, 8.381, 8.336], [2.096, 2.129, 6.671], [8.59, 2.023, 6.473], [3.623, 7.428, 11.099], [5.71, 4.23, 5.699], [5.738, 3.947, 8.963], [9.495, 4.342, 16.1], [8.937, 3.342, 11.451], [5.967, 0.443, 11.539], [1.099, 7.998, 19.957], [1.685, 7.072, 7.8], [0.053, 6.23, 6.062], [9.991, 10.393, 6.189], [1.025, 9.971, 6.414], [5.333, 4.563, 12.712], [6.66, 10.376, 8.65], [6.28, 5.552, 6.486], [3.852, 8.416, 7.454], [5.303, 1.534, 5.398], [3.381, 3.003, 6.246], [5.571, 2.79, 7.825], [1.128, 8.597, 5.586], [0.618, 4.505, 12.598], [5.718, 0.02, 5.845], [2.946, 6.941, 5.495], [2.855, 5.568, 17.927], [6.213, 7.158, 19.561], [6.439, 9.318, 21.908], [10.496, 7.608, 17.676], [8.363, 2.646, 19.812], [6.436, 4.072, 21.91], [1.153, 0.132, 20.086], [8.189, 3.746, 23.721], [8.189, 8.997, 23.721], [4.687, 5.186, 22.203], [0.974, 2.616, 19.533], [2.65, 0.294, 18.022], [9.843, 1.326, 19.614], [9.938, 9.32, 21.905], [1.195, 1.303, 23.668], [8.187, 10.435, 22.195], [1.184, 9.291, 18.446], [2.756, 1.509, 19.648], [7.86, 4.13, 18.498], [9.941, 1.345, 21.714], [4.689, 1.303, 23.668], [2.935, 4.073, 21.91], [4.596, 0.573, 19.934], [4.985, 0.75, 17.003], [4.689, 10.434, 22.196], [3.369, 3.015, 18.52], [1.186, 3.744, 23.728], [7.911, 4.168, 16.394], [2.84, 8.251, 18.011], [6.438, 6.596, 21.718], [2.937, 7.85, 23.3], [8.29, 0.116, 20.129], [2.937, 2.597, 23.295], [6.453, 4.249, 14.334], [9.938, 2.599, 23.296], [6.102, 3.114, 18.647], [2.935, 6.823, 19.567], [1.183, 8.997, 23.722], [1.188, 5.184, 22.203], [9.921, 6.778, 19.649], [8.504, 5.354, 20.04], [2.94, 1.35, 21.708], [7.762, 1.229, 17.689], [1.535, 4.075, 18.223], [4.684, 3.744, 23.724], [6.61, 1.333, 19.519], [4.464, 9.543, 18.254], [9.941, 4.069, 21.909], [8.181, 1.307, 23.665], [1.14, 5.43, 19.918], [1.194, 6.556, 23.672], [1.187, 10.436, 22.195], [1.723, 2.886, 16.572], [2.942, 6.6, 21.716], [2.936, 9.324, 21.913], [9.937, 6.595, 21.718], [8.19, 6.555, 23.674], [0.017, 0.574, 15.215], [8.116, 9.48, 17.846], [6.436, 1.346, 21.709], [4.689, 8.993, 23.721], [6.439, 7.847, 23.3], [4.502, 8.246, 19.936], [6.414, 9.854, 18.828], [9.938, 7.852, 23.297], [4.562, 3.315, 15.998], [10.129, 3.276, 15.13], [6.436, 2.598, 23.293], [8.19, 5.185, 22.201], [4.688, 6.553, 23.678], [9.979, 4.263, 17.736], [2.868, 1.257, 15.009], [3.713, 9.746, 13.513], [6.658, 1.092, 16.177], [4.648, 5.666, 19.981], [4.742, 9.08, 14.787], [6.631, 5.693, 18.29], [1.882, 9.631, 13.792], [10.254, 8.292, 15.035], [9.981, 5.836, 15.719], [3.575, 8.325, 12.411], [5.517, 7.9, 17.596], [6.165, 7.764, 15.63], [3.496, 1.991, 16.482], [6.744, 2.251, 14.853], [5.744, 5.696, 15.497], [8.128, 5.027, 13.5], [9.419, 4.918, 12.152], [4.579, 0.437, 12.343], [8.229, 7.916, 19.334], [9.972, 10.36, 18.083], [7.224, 9.874, 15.99], [1.006, 2.023, 14.902], [0.178, 9.73, 13.978], [4.837, 4.692, 17.593]]}, "structure_after_r2SCAN": {"cell_angstrom": [10.5, 10.5, 29.0], "elements": "O Si O Si O O O O O O Si O Si O O O O Si O Si O O O Si O O Si O O O O Si Si Si O O Si O Si O O O O O O O Si Si Si O Si O Si Si O Si O O O O Si O Si Si O O O O O O Si O O Hf O O O O O O O Hf O O Hf O O Hf Hf Hf Hf O O O O O Hf O O O O O Hf O Hf Hf Hf O Hf O Hf Hf O O O Hf O Hf Hf O O O O Hf O O O O O O Hf O O Hf O O Hf O O Hf Hf O O O Ti Ti O O O O O O O O Yb Ti O O O Ti O O O O Ti Ti Yb", "tags": "10001100010110110101101110011001111100011100111000100111100001000000010011211212221112221112221121211221212112211211211221221222211222112112221111111111111111111111111", "positions_angstrom": [[1.164, 3.032, 10.395], [8.499, 0.38, 6.495], [6.005, 5.307, 8.087], [9.253, 5.872, 7.03], [6.902, 1.771, 11.991], [7.068, 3.352, 9.763], [2.183, 1.842, 8.276], [8.112, 10.235, 7.938], [0.698, 2.908, 6.355], [6.459, 8.85, 9.142], [9.8, 2.844, 7.202], [7.712, 7.198, 10.644], [0.98, 1.804, 9.369], [5.594, 0.103, 7.469], [3.058, 3.505, 12.118], [8.665, 1.041, 10.364], [1.512, 9.627, 7.944], [6.48, 8.216, 10.603], [10.091, 1.973, 8.539], [9.146, 7.352, 9.871], [4.601, 4.174, 10.069], [7.318, 10.379, 5.483], [6.068, 0.763, 9.86], [4.086, 4.629, 11.555], [6.588, 9.452, 11.71], [7.854, 5.862, 6.198], [1.434, 7.113, 6.181], [0.9, 2.175, 12.974], [2.808, 8.247, 9.916], [1.994, 0.681, 5.915], [9.397, 4.352, 7.569], [9.94, 8.232, 15.874], [9.796, 10.401, 10.718], [1.46, 3.335, 11.944], [8.412, 8.562, 16.292], [5.167, 7.342, 10.792], [5.011, 2.874, 6.28], [5.503, 6.865, 5.98], [4.252, 7.87, 5.988], [9.569, 8.924, 10.058], [9.821, 10.315, 12.335], [0.755, 0.453, 10.228], [9.069, 6.907, 8.293], [4.816, 9.271, 5.272], [10.001, 6.285, 10.732], [3.142, 5.949, 11.324], [7.884, 2.428, 10.841], [2.5, 8.381, 8.336], [2.096, 2.129, 6.671], [8.59, 2.023, 6.473], [3.595, 7.482, 11.125], [5.71, 4.23, 5.699], [5.738, 3.947, 8.963], [9.598, 5.278, 15.791], [8.935, 3.479, 11.475], [6.027, 0.507, 11.473], [1.285, 8.936, 19.569], [1.685, 7.072, 7.8], [0.053, 6.23, 6.062], [9.991, 10.393, 6.189], [1.025, 9.971, 6.414], [5.289, 4.841, 12.612], [6.66, 10.376, 8.65], [6.28, 5.552, 6.486], [3.852, 8.416, 7.454], [5.303, 1.534, 5.398], [3.381, 3.003, 6.246], [5.571, 2.79, 7.825], [1.128, 8.597, 5.586], [0.705, 4.655, 12.522], [5.718, 0.02, 5.845], [2.946, 6.941, 5.495], [3.043, 6.502, 17.6], [6.38, 8.131, 19.214], [6.631, 10.295, 21.527], [10.719, 8.431, 17.334], [8.572, 3.546, 19.405], [6.628, 5.048, 21.528], [1.366, 1.059, 19.712], [8.381, 4.722, 23.339], [8.381, 9.974, 23.34], [4.879, 6.163, 21.822], [1.144, 3.512, 19.115], [2.821, 1.235, 17.631], [10.028, 2.222, 19.258], [10.129, 10.297, 21.523], [1.387, 2.28, 23.287], [8.379, 11.411, 21.814], [1.372, 10.214, 18.052], [2.949, 2.421, 19.264], [8.03, 5.072, 18.208], [10.133, 2.322, 21.332], [4.881, 2.28, 23.286], [3.127, 5.05, 21.529], [4.78, 1.518, 19.563], [5.162, 1.662, 16.681], [4.881, 11.41, 21.814], [3.548, 3.957, 18.169], [1.378, 4.72, 23.347], [8.026, 5.077, 16.135], [3.018, 9.174, 17.623], [6.63, 7.573, 21.337], [3.129, 8.826, 22.918], [8.445, 1.052, 19.776], [3.129, 3.573, 22.914], [6.468, 4.929, 14.197], [10.13, 3.576, 22.915], [6.296, 4.023, 18.319], [3.117, 7.789, 19.199], [1.375, 9.973, 23.341], [1.38, 6.161, 21.821], [10.118, 7.693, 19.268], [8.717, 6.285, 19.713], [3.132, 2.326, 21.326], [7.93, 2.049, 17.341], [1.698, 5.039, 17.913], [4.876, 4.72, 23.342], [6.773, 2.233, 19.14], [4.653, 10.42, 17.784], [10.133, 5.045, 21.528], [8.373, 2.283, 23.284], [1.334, 6.363, 19.588], [1.386, 7.533, 23.29], [1.378, 11.413, 21.813], [1.901, 3.895, 16.259], [3.134, 7.576, 21.334], [3.128, 10.301, 21.532], [10.129, 7.572, 21.337], [8.382, 7.532, 23.292], [0.283, 1.382, 15.308], [8.279, 10.355, 17.518], [6.628, 2.323, 21.328], [4.881, 9.97, 23.34], [6.631, 8.824, 22.919], [4.656, 9.208, 19.537], [6.572, 10.728, 18.479], [10.13, 8.828, 22.916], [4.856, 4.17, 15.661], [10.162, 4.074, 14.946], [6.628, 3.575, 22.912], [8.382, 6.162, 21.819], [4.88, 7.53, 23.296], [10.153, 5.323, 17.408], [2.945, 2.224, 14.752], [3.77, 9.904, 13.331], [6.837, 1.908, 15.833], [4.816, 6.629, 19.636], [4.718, 9.716, 14.839], [6.798, 6.607, 18.025], [2.046, 10.348, 13.546], [10.486, 9.289, 14.837], [10.078, 6.739, 15.279], [3.515, 8.302, 12.508], [5.742, 8.758, 17.285], [6.39, 8.541, 15.329], [3.666, 2.92, 16.176], [7.073, 3.032, 14.507], [5.86, 6.524, 15.255], [8.19, 5.549, 13.303], [9.476, 5.107, 12.071], [4.569, 0.548, 12.137], [8.419, 8.827, 18.992], [10.115, 11.188, 17.824], [7.37, 10.683, 15.643], [1.073, 2.857, 14.794], [0.362, 10.745, 13.763], [5.02, 5.618, 17.292]]}, "run_times": ["melt and quench of 2 cells with the learned potential PET-MAD, 64 runs (167 atoms): 2,597 to 5,814 s each on 4 vCPUs (AMD EPYC, Intel Xeon).", "r²SCAN relaxation in VASP, 128 runs (167 atoms): 1,083 to 16,173 s each on 16 vCPUs (AMD EPYC, Intel Xeon).", "HSE06 single point in VASP, 4 runs (167 atoms): 1,856 to 2,210 s each on 16 vCPUs (AMD EPYC, Intel Xeon)."]}